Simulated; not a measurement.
{"formula": "Hf2S", "space_group": "P-3m1", "property": "plasma frequency and Fermi velocity", "method": {"name": "r²SCAN", "program": "The DFT code and BoltzTraP2 26.3.1", "known_error": "In our tests on 28 metals, its plasma frequencies missed the measured ones by 13% in the median and were mostly too high, most of all in the magnets Fe and FeSn, at 1.7 and 2.6 times the measured."}, "notes": ["BoltzTraP2 interpolated the bands from 1102 irreducible k-points. The sums over the Fermi surface are at 300 K, without spin–orbit coupling. The plasma frequency is Drude's, unscreened. All electrons are taken to have one mean free path λ, which isn't calculated. Correlations that make electrons heavier are left out."], "caution": "The crystal's structure or ground state is in some doubt; see the notes after the results.", "values": {"plasma_frequency_eV": 3.47, "rms_fermi_velocity_1e5_m_per_s": 6.19, "resistivity_times_mean_free_path_1e-16_ohm_m2": 26.6, "lowest_plasma_frequency_eV": 3.03, "highest_plasma_frequency_eV": 4.22, "resistivity_times_mean_free_path_along_best_axis_1e-16_ohm_m2": 20.1, "resistivity_times_mean_free_path_along_worst_axis_1e-16_ohm_m2": 31.7}, "structure": {"cell": {"a": 3.429, "c": 5.688}, "sites": [["Hf", "2d", "1/3", "2/3", 0.294], ["S", "1a", 0, 0, 0]], "relaxed_in": "r²SCAN", "starting_structure": "a calculated one from the Alexandria database"}, "ground_state": {"method": "r²SCAN", "program": "dft", "energy_above_hull_meV_per_atom": 30, "magnetic_order": "none"}, "notes_on_the_results": {"notes": ["The plasma frequency is 3.03 eV in the ab plane and 4.22 along c, with a root mean square of 3.47. On their own k-mesh, these sums have 0.23 states per eV and atom at the Fermi level.", "The resistivity times λ is 31.7 × 10⁻¹⁶ Ω m² in the ab plane and 20.1 along c, with a harmonic mean of 26.6.", "The remaining notes are on the crystal's structure and ground state.", "The crystal lies 30 meV per atom above another structure of this formula, one from the Materials Project in space group P6_3/mmc."]}, "run_times": {"this_property": ["r²SCAN single point with band energies, 5 runs (3 atoms, 972 k-points): from 10 s (bands at 161 k-points) to 22 s (bands at 1,102 k-points) on 4 vCPUs (AMD EPYC), summing to 69 s.", "BoltzTraP2, band interpolation and Boltzmann transport, 3 runs (3 atoms, 4 bands): from 7 s (161 irreducible k-points) to 12 s (1,102 irreducible k-points) on 4 vCPUs (AMD EPYC), summing to 26 s.", "Together these used 6.3 vCPU-minutes."]}}